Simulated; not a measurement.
{"material": "amorphous SiO₂/largely crystalline HfO₂ with an oxide layer of 50% Cs and 50% Nb", "family": "dipole layers between amorphous silica and largely crystalline hafnia", "design": {"dopant": "Cs", "codopant": "Nb", "share": 50}, "added_cations_1e14_per_cm2": {"Cs": 3.63, "Nb": 3.63}, "method": "Learned potentials made this structure. NEP89 quenched the two films, and PET-MAD relaxed them, and then, with every mass set to 25 u, melted the middle of the stack at 5000 K, held it at 3200 K for 4.5 ps, cooled it to 1400 K in 9 ps and then to 100 K, and relaxed it. r²SCAN at 500 eV (PAW, Γ point, dipole correction) then relaxed it for up to 12 steps, towards 0.12 eV/Å. Atoms tagged 0 stayed where the potentials put them, and those tagged 2 moved as one body. The undoped stacks' and crystalline oxides' values were calculated beforehand in the DFT code, with the same PAW files. A threshold shift is the vacuum step of a blank, which is the same stack with a layer of HfO₂, less this stack's.", "check_against_measurements": "This method missed its check: for six elements, differences between mean shifts were 0.32 V off, where 0.25 was allowed and predicting no change gives 0.44. That supports a large change's direction, and not its size. The other quantities are unchecked. No measured shift was compared for Cs. No measured shift was compared for Nb.", "limits": "There is no silicon channel, gate metal or fixed charge, and the layer was put at the interface by hand. The potentials have no explicit long-range electrostatics. PET-MAD's energies favour large dipoles more than r²SCAN's do, so it probably exaggerates differences between layers. The slab's free faces can set its gap. The melt's height is fixed by an assumed volume for each oxide, which the added thickness mostly repeats.", "note": "This is one small glass. Its step scatters from glass to glass by 0.6 to 1.2 V, depending on the layer, so only the mean of many is a prediction. A state's shares are as the DFT code divides it among the atoms, and another division would give other shares.", "zero_of_the_shifts": "The blank only adds HfO₂ to HfO₂, which should shift nothing, yet its vacuum step lies 0.26 ± 0.05 V from that of the stack with no layer, for an unknown cause. So the zero of these shifts is unsure by about that much, and those from the blank were mostly more negative than the measured ones.", "threshold_shift_of_all_cells_V": {"mean": -1.12, "standard_error": 0.103, "cells": 126, "mean_from_the_stack_with_no_layer": -0.86}, "r2SCAN": {"vacuum_step_hafnia_less_silica_eV": 0.24, "slab_gap_eV": 2.414, "highest_filled_state_shares": {"O": 0.95, "Si": 0.0, "Hf": 0.05, "Nb": 0.0, "Cs": 0.0}, "lowest_empty_state_shares": {"O": 0.3, "Si": 0.03, "Hf": 0.0, "Nb": 0.67, "Cs": 0.0}, "threshold_shift_V": -1.579, "largest_force_left_eV_per_angstrom": 1.17, "dopants": {"Cs": {"effective_coordination_number": 6.76, "oxygen_bond_angstrom": 3.14, "share_of_its_oxygens_on_Si": 0.32, "share_of_its_oxygens_on_Hf": 0.5}, "Nb": {"effective_coordination_number": 4.01, "oxygen_bond_angstrom": 1.885, "share_of_its_oxygens_on_Si": 0.41, "share_of_its_oxygens_on_Hf": 0.35}}, "Si_O_Si_bridges": 44, "oxygens_on_one_Si": 8, "O_O_bonds": 0}, "structure_from_the_learned_potentials": {"cell_angstrom": [10.5, 10.5, 31.0], "elements": "O Si O O O O Si O O O Si O O O Si O O Si O Si O Si O O O Si O Si Si O Si Si O O O O Si O O O O O Si O O O O O Si Si Si Si O O O O O O O O Si O O Si Si Si O O Si O Si O Hf O O O Hf Hf Hf O O O Hf Hf O O O Hf Hf O O Hf O O O O Hf O O Hf Hf Hf O O O O O O Hf O Hf O O O O O Hf O Hf Hf O Hf O Hf O O O O O O Hf O Hf O O O O O Hf Hf O O O O O O Nb O Nb O O O O O O Cs O Nb Cs Cs O O Nb Cs", "tags": "10101111011001011011101010001011110111000010000100101010010000010110110022222221112212211212111112211222112221112121212121212121221122121211121111111111111111111111", "positions_angstrom": [[4.835, 4.407, 15.5], [9.276, 6.598, 9.207], [0.25, 0.063, 11.348], [2.996, 5.014, 5.49], [4.976, 1.249, 10.43], [9.294, 8.436, 11.248], [7.334, 2.223, 13.303], [1.422, 8.076, 11.3], [1.563, 6.036, 7.221], [8.596, 6.116, 10.617], [0.03, 7.261, 14.064], [9.256, 2.443, 7.775], [2.486, 1.594, 9.214], [7.019, 7.676, 12.236], [8.118, 1.306, 7.664], [7.106, 1.925, 11.73], [1.375, 6.571, 13.393], [5.619, 5.34, 8.761], [2.769, 0.637, 11.626], [3.493, 0.664, 10.162], [6.664, 1.187, 14.42], [3.418, 9.474, 7.744], [0.937, 5.305, 11.144], [8.483, 7.932, 8.689], [0.93, 1.044, 13.575], [4.455, 5.193, 6.193], [5.246, 6.572, 5.831], [1.819, 4.564, 6.558], [6.851, 9.288, 12.42], [4.248, 5.209, 7.851], [1.282, 1.18, 11.998], [1.385, 3.871, 10.474], [10.424, 7.155, 15.592], [6.598, 3.592, 13.721], [0.328, 7.123, 9.154], [4.366, 4.437, 12.765], [0.197, 9.002, 11.741], [3.316, 6.384, 11.5], [0.644, 3.569, 9.062], [4.739, 2.2, 7.907], [10.146, 8.079, 6.779], [4.772, 8.794, 7.168], [8.498, 7.14, 11.858], [6.522, 4.073, 8.242], [7.016, 1.912, 6.63], [3.622, 9.763, 9.347], [6.17, 6.789, 8.289], [6.852, 9.974, 10.953], [5.922, 2.996, 7.151], [5.887, 7.631, 6.916], [6.579, 1.001, 10.483], [8.675, 8.676, 7.263], [0.138, 8.904, 13.429], [8.685, 10.321, 7.312], [0.974, 2.675, 11.508], [0.257, 4.085, 6.454], [2.465, 3.141, 7.079], [9.271, 6.638, 13.182], [2.119, 8.528, 7.597], [7.323, 1.287, 9.078], [10.026, 3.853, 7.908], [3.101, 0.407, 7.011], [5.366, 3.873, 5.891], [4.056, 4.959, 11.277], [0.922, 7.451, 7.66], [4.981, 3.709, 14.082], [3.02, 3.974, 10.481], [9.201, 5.213, 8.308], [1.753, 6.562, 11.809], [5.354, 5.199, 10.347], [3.167, 1.871, 7.759], [7.318, 8.254, 6.425], [9.68, 2.448, 23.98], [8.325, 9.452, 25.441], [3.074, 5.948, 25.451], [8.324, 5.948, 25.442], [9.692, 5.947, 23.974], [7.023, 4.196, 25.08], [9.692, 9.45, 23.972], [6.907, 5.979, 21.569], [1.361, 7.568, 19.823], [1.324, 4.28, 19.867], [1.778, 7.698, 25.081], [7.029, 7.699, 25.072], [1.646, 5.946, 21.737], [8.266, 0.712, 23.49], [5.875, 2.45, 25.509], [0.128, 2.564, 20.077], [8.0, 7.713, 21.374], [3.016, 4.191, 23.5], [4.229, 2.235, 14.127], [1.77, 0.7, 25.088], [9.416, 5.953, 21.875], [4.158, 9.454, 21.89], [1.541, 0.823, 19.504], [4.174, 0.622, 19.918], [5.441, 9.476, 20.298], [0.622, 2.448, 25.51], [5.545, 4.196, 23.696], [5.407, 2.406, 20.052], [2.774, 4.208, 21.341], [4.44, 5.949, 23.978], [0.296, 4.196, 23.697], [5.884, 5.954, 25.5], [4.132, 7.81, 19.884], [9.412, 2.491, 21.8], [3.028, 7.701, 23.496], [5.544, 0.702, 23.696], [4.428, 2.45, 23.987], [1.63, 2.419, 21.512], [2.78, 0.729, 21.337], [4.174, 5.954, 21.78], [5.885, 9.447, 25.502], [9.338, 4.259, 19.859], [5.555, 7.7, 23.684], [8.113, 9.846, 13.333], [7.023, 0.701, 25.079], [9.503, 0.682, 19.945], [4.439, 9.45, 23.98], [0.117, 9.319, 20.075], [3.066, 2.451, 25.469], [2.774, 7.699, 21.357], [8.267, 4.19, 23.492], [7.958, 4.181, 21.352], [0.633, 5.952, 25.504], [9.412, 9.39, 21.81], [3.074, 9.452, 25.452], [4.165, 2.489, 21.763], [0.296, 0.703, 23.697], [3.015, 0.712, 23.501], [5.443, 6.009, 20.082], [6.885, 9.478, 21.705], [1.771, 4.196, 25.087], [8.316, 2.45, 25.46], [0.025, 2.355, 17.927], [0.307, 7.699, 23.687], [6.894, 2.405, 21.552], [8.28, 7.701, 23.487], [8.05, 0.709, 21.346], [0.191, 5.926, 20.319], [6.659, 0.643, 19.747], [0.632, 9.446, 25.503], [6.561, 4.19, 19.84], [9.366, 7.627, 19.861], [9.686, 0.299, 15.787], [5.424, 9.622, 13.141], [0.907, 0.713, 17.66], [4.835, 10.183, 15.989], [4.356, 4.348, 17.486], [0.202, 9.494, 18.021], [8.908, 2.068, 13.657], [5.044, 2.653, 18.003], [4.051, 4.286, 19.759], [6.622, 7.802, 19.796], [1.654, 9.506, 21.431], [2.623, 7.79, 17.034], [5.26, 5.911, 17.998], [4.935, 0.449, 14.459], [0.994, 3.793, 15.196], [7.783, 2.477, 17.146], [2.128, 0.762, 16.391], [2.631, 4.635, 17.29], [9.672, 0.308, 14.054], [8.031, 7.862, 17.112]]}, "structure_after_r2SCAN": {"cell_angstrom": [10.5, 10.5, 31.0], "elements": "O Si O O O O Si O O O Si O O O Si O O Si O Si O Si O O O Si O Si Si O Si Si O O O O Si O O O O O Si O O O O O Si Si Si Si O O O O O O O O Si O O Si Si Si O O Si O Si O Hf O O O Hf Hf Hf O O O Hf Hf O O O Hf Hf O O Hf O O O O Hf O O Hf Hf Hf O O O O O O Hf O Hf O O O O O Hf O Hf Hf O Hf O Hf O O O O O O Hf O Hf O O O O O Hf Hf O O O O O O Nb O Nb O O O O O O Cs O Nb Cs Cs O O Nb Cs", "tags": "10101111011001011011101010001011110111000010000100101010010000010110110022222221112212211212111112211222112221112121212121212121221122121211121111111111111111111111", "positions_angstrom": [[5.209, 4.928, 15.2], [9.276, 6.598, 9.207], [0.291, 0.063, 11.302], [2.996, 5.014, 5.49], [4.988, 1.311, 10.367], [9.282, 8.492, 11.218], [7.418, 2.272, 13.261], [1.424, 8.069, 11.257], [1.563, 6.036, 7.221], [8.543, 6.185, 10.606], [0.038, 7.263, 14.035], [9.256, 2.443, 7.775], [2.486, 1.594, 9.214], [7.012, 7.768, 12.344], [8.118, 1.306, 7.664], [7.167, 1.959, 11.675], [1.404, 6.594, 13.378], [5.619, 5.34, 8.761], [2.82, 0.626, 11.602], [3.529, 0.676, 10.154], [6.757, 1.281, 14.377], [3.418, 9.474, 7.744], [0.952, 5.316, 11.126], [8.483, 7.932, 8.689], [1.022, 1.041, 13.505], [4.455, 5.193, 6.193], [5.246, 6.572, 5.831], [1.819, 4.564, 6.558], [6.78, 9.376, 12.607], [4.248, 5.209, 7.851], [1.335, 1.167, 11.941], [1.409, 3.893, 10.458], [10.408, 7.097, 15.559], [6.803, 3.723, 13.548], [0.328, 7.123, 9.154], [4.423, 4.309, 12.643], [0.204, 9.001, 11.716], [3.335, 6.373, 11.516], [0.644, 3.569, 9.062], [4.739, 2.2, 7.907], [10.146, 8.079, 6.779], [4.772, 8.794, 7.168], [8.458, 7.226, 11.858], [6.522, 4.073, 8.242], [7.016, 1.912, 6.63], [3.622, 9.763, 9.347], [6.17, 6.789, 8.289], [6.716, 10.0, 11.089], [5.922, 2.996, 7.151], [5.887, 7.631, 6.916], [6.582, 1.01, 10.514], [8.675, 8.676, 7.263], [0.16, 8.898, 13.388], [8.685, 10.321, 7.312], [1.04, 2.667, 11.456], [0.257, 4.085, 6.454], [2.465, 3.141, 7.079], [9.305, 6.658, 13.111], [2.119, 8.528, 7.597], [7.323, 1.287, 9.078], [10.026, 3.853, 7.908], [3.101, 0.407, 7.011], [5.366, 3.873, 5.891], [4.071, 4.954, 11.243], [0.922, 7.451, 7.66], [5.234, 3.87, 14.008], [3.032, 4.022, 10.378], [9.201, 5.213, 8.308], [1.772, 6.574, 11.798], [5.372, 5.236, 10.329], [3.167, 1.871, 7.759], [7.318, 8.254, 6.425], [10.398, 2.617, 23.514], [9.044, 9.621, 24.974], [3.793, 6.117, 24.984], [9.043, 6.116, 24.976], [10.411, 6.116, 23.507], [7.742, 4.364, 24.613], [10.411, 9.618, 23.505], [7.623, 6.152, 21.154], [2.094, 7.74, 19.354], [2.04, 4.445, 19.426], [2.496, 7.867, 24.614], [7.748, 7.868, 24.605], [2.361, 6.122, 21.275], [8.985, 0.881, 23.024], [6.594, 2.619, 25.042], [0.841, 2.728, 19.556], [8.728, 7.876, 20.928], [3.735, 4.359, 23.033], [4.494, 2.47, 14.408], [2.489, 0.869, 24.621], [10.129, 6.118, 21.399], [4.872, 9.636, 21.423], [2.326, 0.985, 18.952], [4.92, 0.804, 19.442], [6.164, 9.644, 19.854], [1.341, 2.617, 25.044], [6.264, 4.365, 23.229], [6.19, 2.546, 19.547], [3.477, 4.346, 20.895], [5.159, 6.117, 23.512], [1.015, 4.365, 23.231], [6.603, 6.122, 25.034], [4.837, 7.99, 19.439], [10.137, 2.672, 21.295], [3.747, 7.869, 23.03], [6.263, 0.871, 23.229], [5.147, 2.618, 23.521], [2.339, 2.551, 20.996], [3.546, 0.908, 20.883], [4.879, 6.121, 21.319], [6.604, 9.616, 25.035], [10.06, 4.444, 19.368], [6.274, 7.869, 23.218], [8.147, 9.909, 13.363], [7.742, 0.87, 24.613], [10.259, 0.815, 19.49], [5.158, 9.619, 23.513], [0.844, 9.478, 19.628], [3.785, 2.62, 25.002], [3.487, 7.874, 20.906], [8.986, 4.358, 23.025], [8.696, 4.36, 20.896], [1.352, 6.121, 25.038], [10.146, 9.548, 21.344], [3.792, 9.62, 24.986], [4.893, 2.649, 21.279], [1.015, 0.872, 23.23], [3.734, 0.881, 23.035], [6.162, 6.19, 19.687], [7.617, 9.649, 21.248], [2.49, 4.364, 24.62], [9.035, 2.619, 24.993], [0.733, 2.443, 17.389], [1.026, 7.868, 23.221], [7.626, 2.568, 21.041], [8.998, 7.869, 23.02], [8.793, 0.868, 20.878], [0.92, 6.106, 19.861], [7.405, 0.772, 19.28], [1.351, 9.614, 25.037], [7.306, 4.408, 19.389], [10.083, 7.8, 19.393], [10.006, 0.422, 15.677], [5.435, 9.731, 13.46], [1.689, 0.819, 17.168], [5.496, 10.295, 16.343], [4.962, 4.532, 17.181], [0.943, 9.66, 17.538], [9.019, 2.141, 13.515], [5.873, 2.908, 17.457], [4.778, 4.414, 19.333], [7.332, 7.95, 19.374], [2.384, 9.701, 20.947], [3.226, 7.815, 16.616], [5.9, 6.099, 17.592], [5.018, 0.592, 14.871], [1.754, 3.822, 14.844], [8.753, 4.569, 16.781], [2.987, 0.673, 15.852], [3.181, 4.715, 17.017], [9.736, 0.403, 13.973], [8.404, 8.797, 16.896]]}, "run_times": ["melt and quench of 2 cells with the learned potential PET-MAD, 64 runs (164 atoms): 2,175 to 7,073 s each on 4 vCPUs (AMD EPYC, Intel Xeon).", "r²SCAN relaxation, 127 runs (164 atoms): 113 to 1,420 s each on 16 vCPUs (AMD EPYC, Intel Xeon).", "HSE06 single point, 4 runs (164 atoms): 481 to 994 s each on 16 vCPUs (AMD EPYC, Intel Xeon)."]}